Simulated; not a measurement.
{"material": "CuZn(110) on Hf-ended HfB₂(0001) (aluminium diboride structure)", "family": "metal films on borides", "design": {"metal": "CuZn(110)", "substrate": "HfB2(0001):Hf"}, "interface": "CuZn(110) on Hf-ended HfB₂(0001) (aluminium diboride structure)", "metal_structure": "caesium chloride", "model": "A clean film on a clean face, at 0 K. It is strained to a common cell with at least six of its atoms to a layer, and never to a smaller one or a multiple of that, even where the two lattices match, so it usually meets the face at many different sites. The work of adhesion is the work to part them, or twice the metal's surface energy if that is less. The contact angle follows from it by the Young–Dupré equation.", "method": "r²SCAN+rVV10 with PAW at 450 eV, in the DFT code. The learned potential PET-MAD searched for the face's reconstruction and the film's placing, and DFT relaxed the lowest that it found, with the ceramic's lower half held and the film's outer layers rigid. There is no dipole correction. Each material's crystal and surface energy, and an insulator's band edges, were calculated once beforehand, and aren't among this design's timed runs.", "check_against_measurements": {"summary": "The work of adhesion was compared with published wetting, mostly read at second hand (Samsonov 1973, Passerone 2006 and 2007, and others). Nearly all is of liquid drops, whose works were divided by 0.78, the median ratio of the liquids' measured tensions to the calculated surface energies. On 18 pairs, changes were 1.21 J/m² off, against 1.36 for predicting none. All 18 were calculated to wet fully, though 13 were measured at over 90°, perhaps on oxidised faces. Each value is then twice the metal's surface energy, whatever the substrate. With one disputed pair, Cu on TiB₂, the method is no better than predicting no change. The height is unchecked. Those pairs are all on TiB₂, ZrB₂ and HfB₂, so the other borides are unchecked, as are films of Sb, Bi and compounds.", "properties": {"work of adhesion": {"bar": "missed, with an error in a change of 1.21 J/m² where at most 0.45 was allowed, and 55% of signs right where 80% were needed", "least_change_taken_as_resolved": "1.3 J/m²"}}}, "known_limit": "The work to part is the strained film's, while the metal's surface energy is the unstrained one. The contact angle, the cap on the work of adhesion and any interface energy therefore mix the two, and may be biased where the strain changes the film's area by over 5%, as it does in this cell. The size of that bias wasn't calculated.", "warnings": ["The film is perfectly ordered, and none of its elements is let gather at a face. Its contact angle is only formal."], "work_of_adhesion_J_per_m2": 3.23, "work_to_part_J_per_m2": 3.92, "work_to_part_before_sides_relax_J_per_m2": 4.17, "work_to_part_by_PET_MAD_J_per_m2": 3.71, "given_back_as_sides_relax_J_per_m2": {"film": 0.24, "ceramic": 0.01}, "contact_angle_degrees": 0, "metal_surface_energy_J_per_m2": 1.61, "ceramic_surface_energy_mean_of_both_faces_J_per_m2": 4.41, "first_layer_above_highest_ceramic_atom_angstrom": 2.38, "first_layer_to_nearest_ceramic_atom": {"Cu–Hf": {"least_angstrom": 2.69, "mean_angstrom": 2.73, "film_atoms": 6, "film_atoms_near_the_least": 6, "near_means_within_angstrom": 0.35}, "Cu–B": {"least_angstrom": 3.94, "mean_angstrom": 3.98, "film_atoms": 6, "film_atoms_near_the_least": 6, "near_means_within_angstrom": 0.35}, "Zn–Hf": {"least_angstrom": 2.72, "mean_angstrom": 2.77, "film_atoms": 6, "film_atoms_near_the_least": 6, "near_means_within_angstrom": 0.35}, "Zn–B": {"least_angstrom": 4.21, "mean_angstrom": 4.41, "film_atoms": 6, "film_atoms_near_the_least": 4, "near_means_within_angstrom": 0.35}}, "in_the_top_angstrom_of_a_cell_of_the_bare_face": "1 Hf", "area_angstrom2": 68.0, "film_principal_strains": [0.0162, -0.0666], "angle_as_laid_between_film_shortest_in_plane_bond_and_face_shortest_repeat_degrees": 27.0, "k_mesh": [5, 2, 1], "crystals": ["CuZn is indexed in Pm-3m, with a = 2.906 Å, as DFT relaxed it. It started from the Crystallography Open Database's entry 9008814, which PET-MAD relaxed first."], "structure_relaxed_by_PET_MAD": {"cell_angstrom": [[4.699, 2.713, 0.0], [-6.265, 10.851, 0.0], [0.0, 0.0, 28.431]], "elements": ["Hf", "Hf", "Hf", "Hf", "Hf", "Hf", "Hf", "Hf", "B", "B", "B", "B", "B", "B", "B", "B", "B", "B", "B", "B", "B", "B", "B", "B", "Hf", "Hf", "Hf", "Hf", "Hf", "Hf", "Hf", "Hf", "B", "B", "B", "B", "B", "B", "B", "B", "B", "B", "B", "B", "B", "B", "B", "B", "Hf", "Hf", "Hf", "Hf", "Hf", "Hf", "Hf", "Hf", "B", "B", "B", "B", "B", "B", "B", "B", "B", "B", "B", "B", "B", "B", "B", "B", "Zn", "Zn", "Zn", "Zn", "Zn", "Zn", "Cu", "Cu", "Cu", "Cu", "Cu", "Cu", "Zn", "Zn", "Zn", "Zn", "Zn", "Zn", "Cu", "Cu", "Cu", "Cu", "Cu", "Cu", "Zn", "Zn", "Zn", "Zn", "Zn", "Zn", "Cu", "Cu", "Cu", "Cu", "Cu", "Cu", "Zn", "Zn", "Zn", "Zn", "Zn", "Zn", "Cu", "Cu", "Cu", "Cu", "Cu", "Cu"], "positions_angstrom": [[-4.683, 8.126, 14.044], [-3.137, 10.874, 14.051], [-3.131, 5.429, 14.093], [-1.573, 8.135, 14.048], [-1.576, 2.721, 14.014], [-0.003, 5.42, 14.015], [-6.273, 10.851, 14.053], [1.568, 2.716, 14.092], [-0.001, 9.04, 12.363], [-3.133, 9.047, 12.362], [1.561, 6.335, 12.352], [-1.573, 6.329, 12.359], [3.127, 3.615, 12.361], [0.001, 3.614, 12.353], [-1.565, 11.755, 12.364], [-4.703, 11.758, 12.365], [-3.134, 7.231, 12.361], [-1.569, 9.948, 12.363], [-1.574, 4.523, 12.351], [-0.0, 7.237, 12.36], [0.001, 1.809, 12.362], [1.562, 4.516, 12.352], [-4.7, 9.947, 12.365], [-3.136, 12.662, 12.363], [-4.7, 8.139, 10.63], [-3.134, 10.854, 10.63], [-3.136, 5.429, 10.63], [-1.568, 8.14, 10.627], [-1.568, 2.713, 10.624], [-0.003, 5.428, 10.624], [-0.001, 0.002, 10.628], [1.565, 2.712, 10.631], [0.0, 9.042, 8.891], [-3.132, 9.042, 8.891], [1.566, 6.33, 8.891], [-1.566, 6.33, 8.891], [3.132, 3.617, 8.891], [0.0, 3.617, 8.891], [-1.566, 11.755, 8.891], [1.566, 0.904, 8.891], [-3.132, 7.234, 8.891], [-1.566, 9.947, 8.891], [-1.566, 4.521, 8.891], [0.0, 7.234, 8.891], [0.0, 1.808, 8.891], [1.566, 4.521, 8.891], [-4.698, 9.947, 8.891], [3.132, 1.808, 8.891], [-4.698, 8.138, 7.114], [-3.132, 10.851, 7.114], [-3.132, 5.425, 7.114], [-1.566, 8.138, 7.114], [-1.566, 2.713, 7.114], [0.0, 5.425, 7.114], [0.0, 0.0, 7.114], [1.566, 2.713, 7.114], [0.001, 9.043, 5.5], [-3.132, 9.043, 5.5], [1.567, 6.33, 5.5], [-1.566, 6.33, 5.5], [3.133, 3.617, 5.5], [0.001, 3.617, 5.5], [-1.566, 11.755, 5.5], [1.567, 0.905, 5.5], [-3.133, 7.233, 5.5], [-1.567, 9.946, 5.5], [-1.567, 4.521, 5.5], [-0.001, 7.233, 5.5], [-0.001, 1.808, 5.5], [1.566, 4.521, 5.5], [-4.699, 9.946, 5.5], [3.132, 1.808, 5.5], [-2.554, 15.049, 16.507], [-0.6, 11.613, 16.654], [-4.669, 18.689, 16.846], [-0.288, 16.526, 16.838], [1.883, 12.728, 16.684], [-2.363, 20.152, 16.498], [-2.452, 17.626, 16.314], [-0.257, 14.047, 16.375], [1.633, 10.311, 16.351], [-4.775, 16.257, 16.316], [-2.824, 12.588, 16.355], [-0.538, 9.094, 16.368], [-3.646, 16.931, 18.604], [-1.558, 13.308, 18.568], [0.533, 9.688, 18.653], [-1.294, 18.282, 18.597], [0.789, 14.67, 18.658], [2.879, 11.05, 18.571], [-1.466, 15.774, 18.818], [0.653, 12.173, 18.798], [-3.48, 19.436, 18.819], [-3.741, 14.458, 18.817], [-1.69, 10.822, 18.793], [-5.904, 18.032, 18.82], [-2.612, 15.123, 20.876], [-0.524, 11.506, 20.876], [-4.7, 18.74, 20.876], [-0.263, 16.479, 20.876], [1.825, 12.862, 20.876], [-2.351, 20.096, 20.876], [-2.482, 17.609, 20.876], [-0.394, 13.992, 20.876], [1.695, 10.376, 20.876], [-4.831, 16.253, 20.876], [-2.743, 12.636, 20.876], [-0.654, 9.019, 20.876], [-3.656, 16.931, 22.931], [-1.568, 13.314, 22.931], [0.52, 9.697, 22.931], [-1.307, 18.288, 22.931], [0.781, 14.671, 22.931], [2.869, 11.054, 22.931], [-1.438, 15.801, 22.931], [0.651, 12.184, 22.931], [-3.526, 19.418, 22.931], [-3.787, 14.445, 22.931], [-1.699, 10.828, 22.931], [-5.875, 18.062, 22.931]]}, "structure_relaxed_by_DFT": {"cell_angstrom": [[4.699, 2.713, 0.0], [-6.265, 10.851, 0.0], [0.0, 0.0, 28.431]], "elements": ["Hf", "Hf", "Hf", "Hf", "Hf", "Hf", "Hf", "Hf", "B", "B", "B", "B", "B", "B", "B", "B", "B", "B", "B", "B", "B", "B", "B", "B", "Hf", "Hf", "Hf", "Hf", "Hf", "Hf", "Hf", "Hf", "B", "B", "B", "B", "B", "B", "B", "B", "B", "B", "B", "B", "B", "B", "B", "B", "Hf", "Hf", "Hf", "Hf", "Hf", "Hf", "Hf", "Hf", "B", "B", "B", "B", "B", "B", "B", "B", "B", "B", "B", "B", "B", "B", "B", "B", "Zn", "Zn", "Zn", "Zn", "Zn", "Zn", "Cu", "Cu", "Cu", "Cu", "Cu", "Cu", "Zn", "Zn", "Zn", "Zn", "Zn", "Zn", "Cu", "Cu", "Cu", "Cu", "Cu", "Cu", "Zn", "Zn", "Zn", "Zn", "Zn", "Zn", "Cu", "Cu", "Cu", "Cu", "Cu", "Cu", "Zn", "Zn", "Zn", "Zn", "Zn", "Zn", "Cu", "Cu", "Cu", "Cu", "Cu", "Cu"], "positions_angstrom": [[-4.684, 8.116, 14.047], [-3.143, 10.874, 14.054], [-3.133, 5.434, 14.096], [-1.578, 8.135, 14.039], [-1.58, 2.722, 14.026], [-0.001, 5.409, 14.027], [-6.274, 10.842, 14.042], [1.575, 2.705, 14.091], [-0.001, 9.038, 12.375], [-3.135, 9.043, 12.374], [1.562, 6.332, 12.37], [-1.571, 6.326, 12.375], [3.128, 3.614, 12.375], [0.0, 3.612, 12.37], [-1.567, 11.752, 12.375], [-4.702, 11.755, 12.376], [-3.134, 7.23, 12.372], [-1.568, 9.946, 12.374], [-1.572, 4.521, 12.368], [-0.0, 7.234, 12.377], [0.0, 1.808, 12.378], [1.564, 4.516, 12.368], [-4.7, 9.945, 12.375], [-3.136, 12.659, 12.373], [-4.7, 8.138, 10.644], [-3.133, 10.85, 10.644], [-3.134, 5.425, 10.644], [-1.567, 8.137, 10.642], [-1.567, 2.711, 10.641], [-0.002, 5.426, 10.64], [-0.001, -0.001, 10.642], [1.565, 2.711, 10.644], [0.0, 9.042, 8.891], [-3.132, 9.042, 8.891], [1.566, 6.33, 8.891], [-1.566, 6.33, 8.891], [3.132, 3.617, 8.891], [0.0, 3.617, 8.891], [-1.566, 11.755, 8.891], [1.566, 0.904, 8.891], [-3.132, 7.234, 8.891], [-1.566, 9.947, 8.891], [-1.566, 4.521, 8.891], [0.0, 7.234, 8.891], [0.0, 1.808, 8.891], [1.566, 4.521, 8.891], [-4.698, 9.947, 8.891], [3.132, 1.808, 8.891], [-4.698, 8.138, 7.114], [-3.132, 10.851, 7.114], [-3.132, 5.425, 7.114], [-1.566, 8.138, 7.114], [-1.566, 2.713, 7.114], [0.0, 5.425, 7.114], [0.0, 0.0, 7.114], [1.566, 2.713, 7.114], [0.001, 9.043, 5.5], [-3.132, 9.043, 5.5], [1.567, 6.33, 5.5], [-1.566, 6.33, 5.5], [3.133, 3.617, 5.5], [0.001, 3.617, 5.5], [-1.566, 11.755, 5.5], [1.567, 0.905, 5.5], [-3.133, 7.233, 5.5], [-1.567, 9.946, 5.5], [-1.567, 4.521, 5.5], [-0.001, 7.233, 5.5], [-0.001, 1.808, 5.5], [1.566, 4.521, 5.5], [-4.699, 9.946, 5.5], [3.132, 1.808, 5.5], [-2.535, 15.052, 16.505], [-0.607, 11.642, 16.602], [-4.679, 18.665, 16.798], [-0.318, 16.541, 16.782], [1.906, 12.707, 16.631], [-2.354, 20.166, 16.498], [-2.475, 17.648, 16.298], [-0.235, 14.061, 16.319], [1.641, 10.297, 16.303], [-4.765, 16.241, 16.299], [-2.835, 12.606, 16.305], [-0.518, 9.107, 16.316], [-3.632, 16.929, 18.57], [-1.547, 13.313, 18.507], [0.544, 9.694, 18.609], [-1.284, 18.287, 18.563], [0.804, 14.67, 18.612], [2.893, 11.05, 18.512], [-1.453, 15.774, 18.771], [0.662, 12.175, 18.735], [-3.471, 19.434, 18.748], [-3.734, 14.458, 18.745], [-1.68, 10.822, 18.733], [-5.895, 18.035, 18.776], [-2.603, 15.13, 20.794], [-0.514, 11.514, 20.794], [-4.691, 18.747, 20.794], [-0.253, 16.487, 20.794], [1.835, 12.87, 20.794], [-2.342, 20.104, 20.794], [-2.472, 17.617, 20.794], [-0.384, 14.0, 20.794], [1.704, 10.383, 20.794], [-4.821, 16.261, 20.794], [-2.733, 12.644, 20.794], [-0.645, 9.027, 20.794], [-3.647, 16.939, 22.849], [-1.558, 13.322, 22.849], [0.53, 9.705, 22.849], [-1.297, 18.295, 22.849], [0.791, 14.678, 22.849], [2.879, 11.061, 22.849], [-1.428, 15.809, 22.849], [0.66, 12.192, 22.849], [-3.516, 19.426, 22.849], [-3.777, 14.452, 22.849], [-1.689, 10.835, 22.849], [-5.865, 18.069, 22.849]]}, "work_of_adhesion_is_capped": "The calculated work to part is larger than the metal's own work of cohesion, so the work of adhesion is the latter. The work to part is the interface's, and a margin of under about 0.1 J/m² doesn't settle which would break first.", "run_times": ["search of a film's placings with PET-MAD (120 atoms): 74 s on 16 vCPUs (AMD EPYC).", "r²SCAN+rVV10 relaxation of a slab, 5 runs (48 to 120 atoms): 48 to 311 s each on 16 vCPUs (AMD EPYC, Intel Xeon)."]}